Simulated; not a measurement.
{"formula": "Ba3Pd9Sn2", "space_group": "Immm", "property": "optical response and colour of a metal", "method": {"name": "r²SCAN", "program": "dft", "known_error": "In our tests on 21 metals, its reflectance near 633 nm missed the measured one by 4 percentage points in the median, but by 19 to 28 in copper, TiN and AuAl₂, and in an earlier test by 38 in VN."}, "notes": ["The spectrum is that of independent particles, without local fields or spin–orbit coupling. The free electrons' damping isn't calculated, but taken as 0.1 eV. The transitions between bands are smeared by 0.1 eV, and their lifetimes, which would smooth peaks and dips, are left out.", "A reflectance is a flat surface's at normal incidence, and the colour is that of its mirror reflection in daylight. They and ε are means over polarisations. The film is free-standing and has that mean ε, and the sunlight is AM1.5G. The sphere is far smaller than the wavelength, and a value for a range is a mean over photon energy.", "The lowest plasmon is taken as the first energy at which ε₁ rises through zero with an ε₂ under 2, or under 5 if that zero is sharp."], "structure": {"cell": {"a": 4.455, "b": 10.621, "c": 13.687}, "sites": [["Ba", "2a", 0, 0, 0], ["Ba", "4i", 0, 0, 0.2934], ["Pd", "2d", 0.5, 0, 0.5], ["Pd", "8l", 0, 0.2738, 0.1047], ["Pd", "8l", 0, 0.296, 0.3021], ["Sn", "4h", 0, 0.2024, 0.5]], "relaxed_in": "r²SCAN", "starting_structure": "a calculated one from the Alexandria database"}, "values": {"unscreened_plasma_energy_of_free_electrons_eV": 2.93, "least_unscreened_plasma_energy_over_polarisations_eV": 1.39, "polarisation_of_plasmon_and_onset": "along a", "lowest_plasmon_eV": null, "interband_onset_eV": null, "reflectance_percent": {"450 nm": 48, "550 nm": 49, "633 nm": 52, "650 nm": 52}, "permittivity_at_633_nm": {"ε1": -1.2, "ε2": 14}, "interband_ε2": {"0.5 eV": 54, "0.75 eV": 44, "1 eV": 24, "1.25 eV": 22, "1.5 eV": 20, "2 eV": 14, "3 eV": 10, "5 eV": 4.6}, "plasmonic_quality_−ε1/ε2_at_633_nm": 0.09, "colour_CIELAB": {"L*": 76, "a*": 1, "b*": 2, "C*": 3}, "sunlight_absorbed_by_an_opaque_piece_percent": 45, "daylight_through_a_10_nm_film_percent": 33, "width_of_hyperbolic_range_eV": 0.0, "absorption_of_a_small_sphere_in_water_um2_per_um3": {"400 to 700 nm": 20, "700 to 1350 nm": 5.6}, "mean_interband_ε2_from_800_to_2500_nm": 31}, "ground_state": {"method": "r²SCAN", "program": "dft", "energy_above_hull_meV_per_atom": 86, "magnetic_order": "none"}, "notes_on_the_results": {"notes": ["The free electrons' plasma energy is 2.93 eV (3.8 along a, 1.4 along b and 3.0 along c). The plasmon is given for light polarised along a, where the crystal conducts best. That polarisation's ε₁ first rises through zero at 6.55 eV, but with an ε₂ of 2.7 that is too damped to count as a plasmon. With such a loss a zero counts only if its width is under a fifth of its energy, and this one's width is 4.47 eV. That polarisation has no plasmon up to 24 eV.", "For light polarised along a, the ε₂ of the transitions between bands is already over 1 at 0.3 eV, the lowest energy that is looked at, so no onset is given.", "At 633 nm, by axis, ε is −6.2 + 13i along a, 8.5 + 12i along b and −5.9 + 17i along c. Depending on the polarisation, it reflects 58% along a, 40% along b and 59% along c, a contrast of 19 points.", "The absorption of a small sphere of it in water has no strong, clear peak between 0.5 and 5 eV, but rises to 89 μm² per μm³ by 5 eV. The sphere's plasmon needs ε₁ near −3.5 and a small ε₂.", "From 0.3 eV, the lowest energy that is looked at, to 3.70 eV, ε₁ is negative for one polarisation and positive for another, and that is the widest of several such stretches. But to count as hyperbolic it has to be larger in size than ε₂ in both, and no such range is 0.05 eV wide. Within that stretch it comes nearest at 0.84 eV, where ε is −30 + 64i along a, 13 + 12i along b and −26 + 31i along c."]}, "run_times": {"this_property": ["r²SCAN single point with independent-particle optics (14 atoms, 192 k-points, 263 bands, k·p interpolation between the k-points): 10 min on 4 vCPUs (Intel Xeon)."]}}